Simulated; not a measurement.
{"molecule": "Ti(allyl)Cl3", "what": "How (allyl)trichlorotitanium ionises, takes up an electron and breaks into ions, in the gas", "formula": "C3H5Cl3Ti", "ligands": {"allyl": "allyl"}, "about": "Each species is calculated as one molecule in vacuum, in its lowest form found. Molecules are chosen to fill series, and some have never been made.", "series": ["The ions of M(allyl)Cl3, in the gas", "The ions of TiCl3X, in the gas", "Ions by the loss of allyl from M(allyl)Cl3, in the gas", "Ions by the loss of X from TiCl3X, in the gas", "Ions by the loss of Cl from M(allyl)Cl3, in the gas", "Ions by the loss of Cl from TiCl3X, in the gas"], "method": {"program": "PySCF 2.15.1, with density fitting. Our own code converges most of its orbitals, by direct minimisation, moves the atoms, and does some of its sums in a faster order.", "structures": "Relaxed in ωB97X-D3(BJ) and def2-TZVP (def2-SVP on C and H past 12 atoms), with core potentials beyond Kr, and with diffuse s and p functions for an anion. Differences of its forces gave the harmonic vibrations. Hirshfeld's charges and spins rest on spherical, spin-restricted Hartree–Fock atoms in their ground configurations, with fractional fillings.", "search": "A neutral's shapes, conformers and spins were searched with the learned potential OrbMol-v2, and then with DFT. Each ion was relaxed in its likely spins, first in def2-SVP, from the neutral's structure, from forms that the potential proposed and, with up to 8 atoms, from stretched and bent ones. It's the lowest form that any start reached, even if its bonds changed. Other isomers weren't searched for, and may lie lower. For Ti(allyl)Cl3⁺, a low form with other bonds that the search had passed over was then tried in ωB97M-V. Whatever its spin, such a further form is given only if, with the shared terms, it's over 0.05 eV below the first in ωB97M-V, and below it in another functional too.", "energies": "Differences of single points on those structures, with all electrons and scalar relativity (X2C), in x2c-TZVPPall with diffuse s, p and d functions (on H, x2c-TZVPall with a diffuse s). Each electronic state is the lowest found in ωB97X-D3(BJ), and the other methods start from it. Open shells are unrestricted, and so is a singlet where that was found to lower it. The main method is ωB97M-V, whose VV10 term is added after convergence, and B2GP-PLYP is a double hybrid. Each species has the spin that is lowest in ωB97M-V, unless all three other functionals put another lower. PBE0, and r²SCAN more so, tend to spread a hole or an extra electron too widely, which makes such ions too stable. An anion counts only if it holds its electron, in ωB97M-V and at its own structure, since the energy of one that doesn't depends on the basis.", "CCSD(T)": "On BHandHLYP's determinant of the same state, in x2c-QZVPPall with diffuse s to f functions (on H, x2c-TZVPPall with diffuse s and p). The empty orbitals are cut to the natural ones with fillings over about 10⁻⁴, and MP2 adds the rest. The valence is correlated, with the outer core of groups 1 to 12 and the filled d shell of groups 13 and 14. It isn't extrapolated to a complete basis.", "shared_terms": "Every method's value includes the same spin–orbit shift, from two-component X2C with Boettger's screening, in a split-valence basis, with 30% exact and 70% non-collinear Slater exchange, whose spin part is scaled where a transition metal's spin would otherwise change. In tests that scaling itself lowered a state by up to 0.14 eV (2% of an ionisation energy), and which states had it isn't recorded. The shift can also miss much of a degenerate level's lowering, which matters most in small radicals of heavy metals. Adiabatic values and thresholds are for 0 K, with the same unscaled zero-point energies. Vertical ones have none. An affinity is positive where the anion lies below the neutral.", "neutrals_whose_search_was_refined_in_PBE0-D3(BJ)_in_dft": ["Ti(allyl)Cl3", "TiCl3", "allyl"]}, "checks_against_measurements": ["On 24 measured vertical ionisation energies of transition metals' compounds (d⁰ and d¹⁰ halides and oxides, metallocenes and two carbonyls), ωB97M-V is off by a mean of 0.22 eV (2.3%), which passes the limit of 5% that was set beforehand, as do its trends. It had no case like this one, so this counts as unchecked.", "On 23 measured adiabatic ionisation energies of transition metals' compounds (small oxides, carbonyls, Cp compounds and three monofluorides), ωB97M-V is off by a mean of 0.22 eV (2.9%), which passes the limit of 5% that was set beforehand, as do its trends. It had no case like this one, so this counts as unchecked.", "On 36 measured adiabatic electron affinities of transition metals' compounds (mostly oxides and carbonyls, with only two halides), ωB97M-V is off by a mean of 0.20 eV (9.8%), which passes the limit of 12% that was set beforehand, as do its trends. It had no case like this one, so this counts as unchecked.", "On 14 measured vertical detachment energies (two thirds of them of metal halides' closed-shell anions), ωB97M-V is off by a mean of 0.13 eV (2.7%), but that is too few to judge. It gave no value for 1 more. Its mean signed error is -2.0%, and its largest is 0.22 eV. Its differences between related molecules are 17% off, and 5 of the 5 that are clearly not zero have the right sign. The other methods' mean errors are PBE0-D3(BJ) 11.1% on 14, r²SCAN-D4 15.0% on 14, B2GP-PLYP-D3(BJ) 5.4% on 14, CCSD(T) 1.2% on 14.", "On 16 measured thresholds of dissociative ionisation (of halomethanes, three hydrides and three carbonyls), ωB97M-V is off by a mean of 0.25 eV (2.1%), which passes the limit of 3% that was set beforehand, as do its trends. It had no case like this one, so this counts as unchecked.", "Vertical affinities and the other thresholds have no check of their own."], "check_of_the_search": "120 of these molecules, of up to 25 atoms, were drawn at random and calculated again from other starts, with twice the search. Of 63 main-group ones, 59 kept their ionisation energies and adiabatic affinity within 0.05 eV (about 0.5% of an ionisation energy), and in 1 a value changed by over 0.2 eV or only one search found the ion. Of 57 with a transition metal, 54 kept their ionisation energies and adiabatic affinity within 0.05 eV (about 0.5% of an ionisation energy), and in none a value changed by over 0.2 eV or only one search found the ion.", "check_in_a_second_code": "Psi4 1.11 repeated ωB97M-V's single points for 56 small molecules drawn at random, from its own first guess and with no search for the electronic state. Of 99 adiabatic ionisation energies and affinities, 88 agree within 0.02 eV (about 0.2% of an ionisation energy, or 1% of an affinity), and 9 differ by over 0.1 eV. In 8 of those Psi4's total energies are the higher, as they would be if it stopped in a higher state. The median difference is 0.3 meV. ", "doubts": ["Some of these results are doubtful; see the notes after them."], "ionisation": {"vertical_ionisation_energy": {"eV": {"ωB97M-V": 9.24, "PBE0-D3(BJ)": 9.05, "r²SCAN-D4": 8.88, "B2GP-PLYP-D3(BJ)": 9.12, "CCSD(T)": 9.22}, "agreement": "They agree on its sign, and span 0.36 eV (4% of ωB97M-V's).", "of_which_eV": {"spin–orbit": 0.0}}, "adiabatic_ionisation_energy": {"the_ion_is": "rearranged", "eV": {"ωB97M-V": 8.49, "PBE0-D3(BJ)": 8.59, "r²SCAN-D4": 8.92, "B2GP-PLYP-D3(BJ)": 8.9, "CCSD(T)": 8.9}, "agreement": "They agree on its sign, and span 0.43 eV (5% of ωB97M-V's).", "of_which_eV": {"zero-point": 0.05, "spin–orbit": 0.0}}, "the_ion's_relaxation_from_the_neutral's_structure_in_ωB97M-V_eV": -0.8, "the_orbital_that_is_emptied_in_ωB97M-V": {"percent_on": {"C 2p": 56, "Ti 3d": 21, "Cl 3p": 19}, "rms_radius_Å": 2.0, "without_that_electron_it_is_a": "doublet"}, "notes": ["Ti(allyl)Cl3⁺ has 1 new C–Cl contact at a bonding distance (1.83 Å).", "A spectrum is unlikely to show the adiabatic value, since that form is so unlike the neutral, and a barrier may lie between them.", "In the search's def2-SVP, the lowest form with the neutral's bonds is a doublet 0.3 eV higher, which may not be a minimum."]}, "attachment": {"vertical_electron_affinity": {"eV": {"ωB97M-V": 2.16, "PBE0-D3(BJ)": 2.01, "r²SCAN-D4": 1.75, "B2GP-PLYP-D3(BJ)": 1.76, "CCSD(T)": 1.88}, "agreement": "They agree on its sign, and span 0.41 eV (19% of ωB97M-V's).", "of_which_eV": {"spin–orbit": 0.0}}, "adiabatic_electron_affinity": {"eV": {"ωB97M-V": 2.64, "PBE0-D3(BJ)": 2.45, "r²SCAN-D4": 2.2, "B2GP-PLYP-D3(BJ)": 2.21, "CCSD(T)": 2.31}, "agreement": "They agree on its sign, and span 0.44 eV (17% of ωB97M-V's).", "of_which_eV": {"zero-point": 0.04, "spin–orbit": 0.0}}, "anion's_vertical_detachment_energy": {"eV": {"ωB97M-V": 2.98, "PBE0-D3(BJ)": 2.78, "r²SCAN-D4": 2.49, "B2GP-PLYP-D3(BJ)": 2.54, "CCSD(T)": 2.65}, "agreement": "They agree on its sign, and span 0.49 eV (16% of ωB97M-V's).", "of_which_eV": {"spin–orbit": 0.0}}, "the_ion's_relaxation_from_the_neutral's_structure_in_ωB97M-V_eV": -0.44, "the_extra_electron's_orbital_in_the_relaxed_anion_in_ωB97M-V": {"percent_on": {"Ti 3d": 74, "Cl 3p": 12, "C 2p": 5, "beyond the free atoms' filled and partly filled shells": 7}, "rms_radius_Å": 1.4, "without_that_electron_it_is_a": "singlet"}}, "breaking": {"a_threshold_is": "The least energy that an electron has to bring, for two parts at rest in their lowest forms. An ion can appear later than that, since no barrier or rate of breaking is calculated, and attachment happens only at the molecule's resonances, which aren't calculated either. A negative threshold means that the step gives out energy. To break a bond into neutrals or an ion pair, an electron usually has to excite the molecule first, which can take several eV more than the energy given. Only the breaks that are listed were calculated, and another, such as one within a ligand or the loss of H2 or HX, may need less.", "breaks": [{"parts": [{"species": "TiCl3", "name": "titanium trichloride", "spins": {"TiCl3": "doublet", "TiCl3⁺": "singlet", "TiCl3⁻": "triplet"}, "in_ωB97M-V_eV": {"adiabatic ionisation energy": 9.18, "adiabatic electron affinity": 2.18}}, {"species": "allyl", "name": "allyl radical", "spins": {"allyl": "doublet", "allyl⁺": "singlet", "allyl⁻": "singlet"}, "in_ωB97M-V_eV": {"adiabatic ionisation energy": 8.01, "adiabatic electron affinity": 0.49}}], "thresholds": [{"bond dissociation energy at 0 K": "Ti(allyl)Cl3 → TiCl3 + allyl", "eV": {"ωB97M-V": 1.64, "PBE0-D3(BJ)": 1.72, "r²SCAN-D4": 1.84, "B2GP-PLYP-D3(BJ)": 2.03, "CCSD(T)": 2.03}, "agreement": "They agree on its sign, and span 0.39 eV (24% of ωB97M-V's).", "of_which_eV": {"zero-point": -0.13, "spin–orbit": 0.0}}, {"dissociative ionisation": "e⁻ + Ti(allyl)Cl3 → TiCl3⁺ + allyl + 2 e⁻", "eV": {"ωB97M-V": 10.81, "PBE0-D3(BJ)": 10.7, "r²SCAN-D4": 10.51, "B2GP-PLYP-D3(BJ)": 10.79, "CCSD(T)": 10.89}, "agreement": "They agree on its sign, and span 0.38 eV (4% of ωB97M-V's).", "of_which_eV": {"zero-point": -0.11, "spin–orbit": 0.0}, "dissociation_energy_of_Ti(allyl)Cl3⁺_into_these_in_ωB97M-V_eV": 2.33}, {"dissociative ionisation": "e⁻ + Ti(allyl)Cl3 → TiCl3 + allyl⁺ + 2 e⁻", "eV": {"ωB97M-V": 9.65, "PBE0-D3(BJ)": 9.91, "r²SCAN-D4": 10.15, "B2GP-PLYP-D3(BJ)": 10.01, "CCSD(T)": 10.12}, "agreement": "They agree on its sign, and span 0.50 eV (5% of ωB97M-V's).", "of_which_eV": {"zero-point": -0.07, "spin–orbit": 0.0}, "dissociation_energy_of_Ti(allyl)Cl3⁺_into_these_in_ωB97M-V_eV": 1.16}, {"dissociative attachment": "e⁻ + Ti(allyl)Cl3 → TiCl3⁻ + allyl", "eV": {"ωB97M-V": -0.54, "PBE0-D3(BJ)": -0.32, "r²SCAN-D4": 0.0, "B2GP-PLYP-D3(BJ)": 0.03, "CCSD(T)": 0.07}, "agreement": "They disagree on its sign, and span 0.61 eV (113% of ωB97M-V's).", "of_which_eV": {"zero-point": -0.16, "spin–orbit": 0.0}, "dissociation_energy_of_Ti(allyl)Cl3⁻_into_these_in_ωB97M-V_eV": 2.1}, {"dissociative attachment": "e⁻ + Ti(allyl)Cl3 → TiCl3 + allyl⁻", "eV": {"ωB97M-V": 1.15, "PBE0-D3(BJ)": 1.32, "r²SCAN-D4": 1.5, "B2GP-PLYP-D3(BJ)": 1.57, "CCSD(T)": 1.56}, "agreement": "They agree on its sign, and span 0.42 eV (37% of ωB97M-V's).", "of_which_eV": {"zero-point": -0.21, "spin–orbit": 0.0}, "dissociation_energy_of_Ti(allyl)Cl3⁻_into_these_in_ωB97M-V_eV": 3.79}, {"ion pair": "e⁻ + Ti(allyl)Cl3 → TiCl3⁻ + allyl⁺ + e⁻", "eV": {"ωB97M-V": 7.47, "PBE0-D3(BJ)": 7.87, "r²SCAN-D4": 8.31, "B2GP-PLYP-D3(BJ)": 8.01, "CCSD(T)": 8.16}, "agreement": "They agree on its sign, and span 0.84 eV (11% of ωB97M-V's).", "of_which_eV": {"zero-point": -0.1, "spin–orbit": 0.0}}]}, {"parts": [{"species": "Ti(allyl)Cl2", "name": "(allyl)dichlorotitanium", "spins": {"Ti(allyl)Cl2": "doublet", "Ti(allyl)Cl2⁺": "singlet", "Ti(allyl)Cl2⁻": "singlet"}, "in_ωB97M-V_eV": {"adiabatic ionisation energy": 7.72, "adiabatic electron affinity": 1.48}}, {"species": "Cl", "name": "chlorine atom", "spins": {"Cl": "doublet", "Cl⁺": "triplet", "Cl⁻": "singlet"}, "in_ωB97M-V_eV": {"adiabatic ionisation energy": 12.99, "adiabatic electron affinity": 3.59}}], "thresholds": [{"bond dissociation energy at 0 K": "Ti(allyl)Cl3 → Ti(allyl)Cl2 + Cl", "eV": {"ωB97M-V": 3.34, "PBE0-D3(BJ)": 3.44, "r²SCAN-D4": 3.69, "B2GP-PLYP-D3(BJ)": 3.71, "CCSD(T)": 3.61}, "agreement": "They agree on its sign, and span 0.37 eV (11% of ωB97M-V's).", "of_which_eV": {"zero-point": -0.07, "spin–orbit": -0.04}}, {"dissociative ionisation": "e⁻ + Ti(allyl)Cl3 → Ti(allyl)Cl2⁺ + Cl + 2 e⁻", "eV": {"ωB97M-V": 11.06, "PBE0-D3(BJ)": 11.08, "r²SCAN-D4": 11.17, "B2GP-PLYP-D3(BJ)": 11.14, "CCSD(T)": 11.17}, "agreement": "They agree on its sign, and span 0.11 eV (1% of ωB97M-V's).", "of_which_eV": {"zero-point": -0.04, "spin–orbit": -0.04}, "dissociation_energy_of_Ti(allyl)Cl3⁺_into_these_in_ωB97M-V_eV": 2.57}, {"dissociative ionisation": "e⁻ + Ti(allyl)Cl3 → Ti(allyl)Cl2 + Cl⁺ + 2 e⁻", "eV": {"ωB97M-V": 16.32, "PBE0-D3(BJ)": 16.41, "r²SCAN-D4": 16.72, "B2GP-PLYP-D3(BJ)": 16.6, "CCSD(T)": 16.51}, "agreement": "They agree on its sign, and span 0.40 eV (2% of ωB97M-V's).", "of_which_eV": {"zero-point": -0.07, "spin–orbit": -0.01}, "dissociation_energy_of_Ti(allyl)Cl3⁺_into_these_in_ωB97M-V_eV": 7.84}, {"dissociative attachment": "e⁻ + Ti(allyl)Cl3 → Ti(allyl)Cl2⁻ + Cl", "eV": {"ωB97M-V": 1.86, "PBE0-D3(BJ)": 2.09, "r²SCAN-D4": 2.38, "B2GP-PLYP-D3(BJ)": 2.18, "CCSD(T)": 1.99}, "agreement": "They agree on its sign, and span 0.52 eV (28% of ωB97M-V's).", "of_which_eV": {"zero-point": -0.13, "spin–orbit": -0.04}, "dissociation_energy_of_Ti(allyl)Cl3⁻_into_these_in_ωB97M-V_eV": 4.5}, {"dissociative attachment": "e⁻ + Ti(allyl)Cl3 → Ti(allyl)Cl2 + Cl⁻", "eV": {"ωB97M-V": -0.25, "PBE0-D3(BJ)": -0.08, "r²SCAN-D4": 0.12, "B2GP-PLYP-D3(BJ)": 0.2, "CCSD(T)": 0.09}, "agreement": "They disagree on its sign, and span 0.45 eV (180% of ωB97M-V's).", "of_which_eV": {"zero-point": -0.07, "spin–orbit": 0.0}, "dissociation_energy_of_Ti(allyl)Cl3⁻_into_these_in_ωB97M-V_eV": 2.39}, {"ion pair": "e⁻ + Ti(allyl)Cl3 → Ti(allyl)Cl2⁺ + Cl⁻ + e⁻", "eV": {"ωB97M-V": 7.47, "PBE0-D3(BJ)": 7.56, "r²SCAN-D4": 7.6, "B2GP-PLYP-D3(BJ)": 7.63, "CCSD(T)": 7.64}, "agreement": "They agree on its sign, and span 0.17 eV (2% of ωB97M-V's).", "of_which_eV": {"zero-point": -0.04, "spin–orbit": 0.0}}]}], "notes": ["In ωB97M-V the lowest dissociative ionisation here is e⁻ + Ti(allyl)Cl3 → TiCl3 + allyl⁺ + 2 e⁻, at 9.65 eV. It's the lowest in the other methods too.", "In ωB97M-V the lowest dissociative attachment here is e⁻ + Ti(allyl)Cl3 → TiCl3⁻ + allyl, at -0.54 eV. It's the lowest in the other methods too."]}, "structures": [{"species": "Ti(allyl)Cl3", "spin": "singlet", "in_ωB97X-D3(BJ)": {"parts": [{"part": "Ti", "count": 1, "Hirshfeld_charge_e": 0.4}, {"part": "allyl", "count": 1, "distances_Å": {"Ti–C": [2.147, 2.334, 2.438]}, "Hirshfeld_charge_e": 0.09}, {"part": "Cl", "count": 2, "distances_Å": {"Ti–Cl": 2.197}, "Hirshfeld_charge_e": -0.15}, {"part": "Cl", "count": 1, "distances_Å": {"Ti–Cl": 2.21}, "Hirshfeld_charge_e": -0.17}], "angles_degrees": {"Cl–Ti–Cl": [103, 105, 117], "Cl–Ti–allyl": [103, 109, 122]}, "zero_point_energy_eV": 2.048, "atoms_Å": "Ti 0.000 0.000 0.000; C -1.123 2.033 -0.743; C -1.005 1.140 -1.772; C 0.240 0.528 -2.067; H -0.272 2.623 -0.417; H -2.092 2.307 -0.349; H -1.907 0.652 -2.134; H 0.305 -0.243 -2.821; H 1.148 1.121 -1.930; Cl 1.229 1.177 1.389; Cl 1.193 -1.819 -0.390; Cl -1.895 -0.790 0.787"}}, {"species": "Ti(allyl)Cl3⁺", "spin": "doublet", "⟨S²⟩_in_ωB97M-V": 0.75, "starts_relaxed": {"by the learned potential": 24, "by DFT": 3}, "in_ωB97X-D3(BJ)": {"parts": [{"part": "Ti", "count": 1, "Hirshfeld_charge_e": 0.48, "Hirshfeld_spin": 0.91}, {"part": "allyl", "count": 1, "distances_Å": {"Ti–C": [2.431, 2.535, 2.943]}, "Hirshfeld_charge_e": 0.49, "Hirshfeld_spin": 0.07}, {"part": "Cl", "count": 2, "distances_Å": {"Ti–Cl": 2.162}, "Hirshfeld_charge_e": -0.08, "Hirshfeld_spin": 0.0}, {"part": "Cl", "count": 1, "distances_Å": {"Ti–Cl": 2.457}, "Hirshfeld_charge_e": 0.19, "Hirshfeld_spin": 0.02}], "angles_degrees": {"Cl–Ti–Cl": [106, 118, 129], "Cl–Ti–allyl": [64, 106, 115]}, "zero_point_energy_eV": 2.097, "atoms_Å": "Ti 0.000 0.000 0.000; C -2.303 1.515 -1.030; C -1.511 0.522 -1.831; C -0.316 0.787 -2.389; H -1.906 2.527 -1.064; H -3.368 1.498 -1.252; H -1.966 -0.459 -1.962; H 0.197 0.036 -2.983; H 0.141 1.772 -2.328; Cl 1.497 1.487 0.469; Cl 0.198 -2.147 -0.037; Cl -2.145 0.966 0.710"}}, {"species": "Ti(allyl)Cl3⁻", "spin": "doublet", "⟨S²⟩_in_ωB97M-V": 0.76, "starts_relaxed": {"by the learned potential": 24, "by DFT": 2}, "in_ωB97X-D3(BJ)": {"parts": [{"part": "Ti", "count": 1, "Hirshfeld_charge_e": 0.26, "Hirshfeld_spin": 0.86}, {"part": "allyl", "count": 1, "distances_Å": {"Ti–C": [2.292, 2.301, 2.302]}, "Hirshfeld_charge_e": -0.24, "Hirshfeld_spin": 0.06}, {"part": "Cl", "count": 2, "distances_Å": {"Ti–Cl": 2.334}, "Hirshfeld_charge_e": -0.35, "Hirshfeld_spin": 0.02}, {"part": "Cl", "count": 1, "distances_Å": {"Ti–Cl": 2.317}, "Hirshfeld_charge_e": -0.33, "Hirshfeld_spin": 0.04}], "angles_degrees": {"Cl–Ti–Cl": [104, 108], "Cl–Ti–allyl": [103, 117]}, "zero_point_energy_eV": 2.003, "atoms_Å": "Ti 0.000 0.000 0.000; C -0.942 2.096 -0.124; C -1.326 1.384 -1.257; C -0.374 0.835 -2.111; H -0.010 2.657 -0.122; H -1.663 2.366 0.636; H -2.337 0.987 -1.293; H -0.659 0.131 -2.882; H 0.592 1.318 -2.236; Cl 0.855 0.699 2.056; Cl 1.747 -1.204 -0.973; Cl -1.752 -1.461 0.404"}}], "notes_on_the_results": {"doubts": ["ωB97M-V is 0.70 eV from CCSD(T) for e⁻ + Ti(allyl)Cl3 → TiCl3⁻ + allyl⁺ + e⁻ (and over 0.35 eV for the adiabatic ionisation energy and 4 more thresholds), so the main value is unsure.", "CCSD(T) is unsure, since its triples move it by 0.97 eV for e⁻ + Ti(allyl)Cl3 → TiCl3⁻ + allyl (and over 0.6 eV for 4 more thresholds).", "The triplet of Ti(allyl)Cl2⁻ lies too close to its singlet to be sure of its spin."]}, "run_times": ["ωB97X-D3(BJ) relaxations of a neutral species, with its vibrations, and its single points in four functionals and with spin–orbit coupling, and its ions at that structure, its Hartree–Fock orbitals and its dipole in small fields, in PySCF, 2 runs (11 to 12 atoms): 1,072 to 1,320 s each on 8 vCPUs (AMD EPYC).", "CCSD(T) in a quadruple-zeta basis, in PySCF, 6 runs (12 atoms): 785 to 9,645 s each on 32 vCPUs (AMD EPYC, Intel Xeon).", "search over the ions' shapes, conformers and spins, with the learned potential OrbMol-v2, 4 runs (4 to 12 atoms): 21 to 58 s each on 4 vCPUs (AMD EPYC).", "ωB97X-D3(BJ) relaxations of a cation, with its vibrations, and its single points in four functionals and with spin–orbit coupling, in PySCF, 2 runs (11 to 12 atoms): 850 to 1,827 s each on 8 vCPUs (AMD EPYC, Intel Xeon).", "ωB97X-D3(BJ) relaxations of an anion, with its vibrations, and its single points in four functionals and with spin–orbit coupling, in PySCF, 2 runs (11 to 12 atoms): 946 to 1,779 s each on 8 vCPUs (AMD EPYC).", "ωB97X-D3(BJ) relaxations of a cation, with a single point in ωB97M-V, in PySCF (12 atoms): 148 s on 4 vCPUs (AMD EPYC).", "ωB97X-D3(BJ) relaxations of a neutral species, with its vibrations, and its single points in four functionals and with spin–orbit coupling, and its ions at that structure, its Hartree–Fock orbitals and its dipole in small fields, in PySCF, 3 runs (1 to 8 atoms): 20 to 705 s each on 4 vCPUs (AMD EPYC).", "CCSD(T) in a quadruple-zeta basis, in PySCF, 12 runs (4 to 11 atoms): 82 to 4,333 s each on 16 vCPUs (AMD EPYC, Intel Xeon).", "ωB97X-D3(BJ) relaxations of a cation, with its vibrations, and its single points in four functionals and with spin–orbit coupling, in PySCF, 3 runs (1 to 8 atoms): 14 to 594 s each on 4 vCPUs (AMD EPYC).", "ωB97X-D3(BJ) relaxations of an anion, with its vibrations, and its single points in four functionals and with spin–orbit coupling, in PySCF, 3 runs (1 to 8 atoms): 13 to 838 s each on 4 vCPUs (AMD EPYC).", "CCSD(T) in a quadruple-zeta basis, in PySCF, 6 runs (1 to 8 atoms): 6 to 119 s each on 4 vCPUs (AMD EPYC).", "search over shapes, conformers and spins, with the learned potential OrbMol-v2 (11 atoms): 22 s on 4 vCPUs (Intel Xeon)."]}